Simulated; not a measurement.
{"series": "Al(EtCp)(CH3)* (EtCp is ethylcyclopentadienyl, C7H9), on the clean faces of conductors", "what_changes": "the face", "about": "These values are gathered from the members' own records, and the series may have further members that aren't given here. A pair of members is compared in the methods that have both. The methods disagree on it if two put it in opposite orders, each by more than any stated margin, and it's otherwise too close to tell if one is within that margin. Signs are counted likewise. A percentage is null where the mean size is within the margin. Agreement between methods doesn't show that they're right.", "quantities": [{"quantity": "the energy of Al(solid) + 8 CH4(g) → Al(EtCp)(CH3)* + 10 H2(g), in eV", "methods_and_checks": ["Plane-wave PAW DFT. rev-vdW-DF2 made the structures and vibrations, from starts that learned potentials proposed, and r²SCAN+rVV10, optB88-vdW and RPBE are single points on those structures. optB88-vdW is close kin to rev-vdW-DF2, so their agreement shows little, and RPBE has no dispersion, so it binds large fragments too weakly. A star marks what is adsorbed. Each fragment is alone in its cell on a clean face, where a film that grows is crowded and rough. Energies are electronic, with no zero-point energy unless they say so. Against 9 binding energies of H, O and small molecules on Ru, Rh and Ir, derived from measurements, the mean absolute error was 0.33 eV (29% of the mean size) in rev-vdW-DF2, 0.49 (43%) in r²SCAN+rVV10, 0.33 (29%) in optB88-vdW and 0.29 (25%) in RPBE. In rev-vdW-DF2, all of them were too strong. RPBE's error is mostly that of NH₃ and two alkanes, which it binds too weakly or not at all. In rev-vdW-DF2, 7 differences between them of over 0.2 eV (0.61 on average) were 25% off, and 100% had the right sign. So rev-vdW-DF2 missed our pass mark (0.2 eV and 25%, with differences under 50% off and 85% right in sign). Trends between faces are barely tested. No measured case had a halogen, a precursor or a large ligand, or was on Mo or a compound. In all 26 whole reactions that were checked against tabulated enthalpies (of metal halides, carbonyls and RuO₄), all four methods put the way from the gaseous precursor to the film too far uphill, by a mean 1.6 to 1.9 eV a molecule (47% to 57% of the mean size). Their spread doesn't show this error, and how it's shared among the steps is unknown."], "members": [{"member": "CoAl(110)", "note": "It has a ring that lies on the slab, and holds its Al by only one carbon, so it's well on the way to splitting.", "rev-vdW-DF2": 4.64, "r²SCAN+rVV10": 5.14, "optB88-vdW": 4.7, "RPBE": 7.62}, {"member": "IrAl(110)", "note": "It has a ring that lies on the slab, and holds its Al by only one carbon, so it's well on the way to splitting.", "rev-vdW-DF2": 4.33, "r²SCAN+rVV10": 4.8, "optB88-vdW": 4.41, "RPBE": 7.06}, {"member": "NiAl(100)", "note": "It has a ring that lies on the slab, and holds its Al by only one carbon, so it's well on the way to splitting. In DFT 1 of its 3 starts didn't stay whole, and the lowest of those became Al(CH3)* + (EtCp)*, so this minimum may be a high and short-lived one, whose energy is no guide to how strongly the face binds it.", "rev-vdW-DF2": 5.34, "r²SCAN+rVV10": 6.37, "optB88-vdW": 5.06, "RPBE": 7.89}, {"member": "NiAl(110)", "rev-vdW-DF2": 6.17, "r²SCAN+rVV10": 6.99, "optB88-vdW": 5.97, "RPBE": 8.52}, {"member": "Ni₂Al₃(10-11)", "note": "It has a ring that lies on the slab, and holds its Al by only one carbon, so it's well on the way to splitting.", "rev-vdW-DF2": 6.19, "r²SCAN+rVV10": 7.17, "optB88-vdW": 5.95, "RPBE": 8.49}, {"member": "RuAl(100)", "rev-vdW-DF2": 6.47, "r²SCAN+rVV10": 7.46, "optB88-vdW": 6.28, "RPBE": 8.91}, {"member": "RuAl(110)", "note": "It has a ring that lies on the slab, and holds its Al by only one carbon, so it's well on the way to splitting. In DFT 2 of its 6 starts didn't stay whole, and the lowest of those became Al(CH3)* + (EtCp)*, so this minimum may be a high and short-lived one, whose energy is no guide to how strongly the face binds it.", "rev-vdW-DF2": 4.64, "r²SCAN+rVV10": 5.39, "optB88-vdW": 4.65, "RPBE": 7.63}], "agreement": {"margin": 0.05, "all methods but RPBE": {"on_each_member's_sign": {"agree": 7, "disagree": 0}, "on_each_pair's_order": {"agree": 19, "disagree": 0, "too_close_to_tell": 2}}, "all methods": {"on_each_member's_sign": {"agree": 7, "disagree": 0}, "on_each_pair's_order": {"agree": 19, "disagree": 0, "too_close_to_tell": 2}}, "r²SCAN+rVV10 against rev-vdW-DF2": {"on_each_member's_sign": {"agree": 7, "disagree": 0}, "on_each_pair's_order": {"agree": 19, "disagree": 0, "too_close_to_tell": 2}, "mean_difference": 0.791, "mean_absolute_difference_as_percent_of_the_mean_size": 14.7, "mean_absolute_difference_in_changes_between_members_as_percent_of_their_mean_size": 26.2}, "optB88-vdW against rev-vdW-DF2": {"on_each_member's_sign": {"agree": 7, "disagree": 0}, "on_each_pair's_order": {"agree": 19, "disagree": 0, "too_close_to_tell": 2}, "mean_difference": -0.109, "mean_absolute_difference_as_percent_of_the_mean_size": 2.8, "mean_absolute_difference_in_changes_between_members_as_percent_of_their_mean_size": 17.1}, "RPBE against rev-vdW-DF2": {"on_each_member's_sign": {"agree": 7, "disagree": 0}, "on_each_pair's_order": {"agree": 19, "disagree": 0, "too_close_to_tell": 2}, "mean_difference": 2.62, "mean_absolute_difference_as_percent_of_the_mean_size": 48.5, "mean_absolute_difference_in_changes_between_members_as_percent_of_their_mean_size": 32.8}}}]}